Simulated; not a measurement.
{"formula": "Sc2MgSi2", "space_group": "P4/mbm", "property": "surface energy and work function", "of": {"face": "(1 0 0)", "terminations": ["Mg, with Si at 0.83 Å beneath it as cut", "Si, with Sc at 0.39 Å beneath it as cut"]}, "method": {"name": "r²SCAN on a slab", "program": "dft", "known_error": "In our r²SCAN tests, work functions were 0.2 eV too low on average and up to 0.7 (37 faces of 16 crystals), and five elements' mean surface energies within 21% of measurement; compounds' are untested."}, "notes": ["The surface stress is rough: in our test on one face of a metal, it went from 0.8 to 1.9 N/m with the mesh and the thickness.", "The slab's two sides differ, so its energy and stress are their means, and any pair of numbers is in the order of the terminations.", "The slab is bare and stoichiometric. A learned potential (PET-OMat) chose its cut and starting positions, from which r²SCAN relaxed it, with its middle held. A reconstruction may have been missed, and no other thickness was tried."], "structure": {"cell": {"a": 6.882, "c": 3.935}, "sites": [["Sc", "4g", 0.1772, 0.6772, 0], ["Mg", "2b", 0, 0, 0.5], ["Si", "4h", 0.3795, 0.8795, 0.5]], "relaxed_in": "r²SCAN", "starting_structure": "a calculated one, made by putting other elements into a structure from the Materials Project or the Crystallography Open Database and relaxing it with the learned potential PET-OMat", "slab": {"atoms": 20, "thickness_A": 13.8, "surface_cell": {"a": 3.93, "b": 6.88, "gamma": 90.0}}}, "values": {"mean_surface_energy_J_per_m2": 1.52, "work_function_eV": [3.95, 4.18], "mean_tensile_surface_stress_averaged_over_directions_N_per_m": 1.3, "outer_atoms_move_out_from_slab_middle_A": [{"Mg": 0.04}, {"Si": -0.09}]}, "ground_state": {"method": "r²SCAN", "program": "dft", "energy_above_hull_meV_per_atom": 0, "magnetic_order": "none"}, "notes_on_the_results": {"notes": ["The cut breaks 14.8 Sc–Mg (3.21 Å), 14.8 Sc–Si (2.87 Å), 11.1 Sc–Sc (3.45 to 3.58 Å), 7.4 Mg–Si (2.74 Å) and 3.7 Si–Si (2.34 Å) bonds per nm², for the two new faces together.", "Another cut of this face gives 1.51 J/m²."]}, "run_times": {"this_property": ["The learned potential PET-OMat, first guess at the structure, which DFT may not use (10 atoms): 7 s on 4 vCPUs (Intel Xeon).", "The learned potential PET-OMat, screening and relaxations of candidate slabs, 3 runs (at most 112 atoms): from 27 s (1 face) to 4.0 min (11 faces) on 16 vCPUs, summing to 5.0 min.", "r²SCAN relaxation in a fixed cell, 2 runs (40 atoms, cell with vacuum): 30 s (30 k-points, 4 steps) and 42 s (24 k-points, 6 steps) on 16 vCPUs (AMD EPYC).", "r²SCAN single point, 5 runs: from 61 s (20 atoms, 560 k-points) to 1.8 min (40 atoms, 48 k-points, cell with vacuum) on 4 vCPUs, summing to 6.9 min.", "r²SCAN relaxation in a fixed cell, 3 runs (cell with vacuum): from 39 s to 95 s (both of those: 30 atoms, 40 k-points, 5 steps) on 16 vCPUs (Intel Xeon), summing to 3.3 min.", "r²SCAN single point, 4 runs: from 11 s (10 atoms, 1,120 k-points) to 73 s (30 atoms, 84 k-points, cell with vacuum) on 16 vCPUs, summing to 3.2 min.", "Together these used 3.8 vCPU-hours.", "These runs were for 5 cuts of its faces together."]}}